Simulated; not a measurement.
{"material": "amorphous SiO₂/largely crystalline HfO₂ with an oxide layer of 75% La and 25% Dy", "family": "dipole layers between amorphous silica and largely crystalline hafnia", "design": {"dopant": "La", "codopant": "Dy", "share": 25}, "added_cations_1e14_per_cm2": {"Dy": 1.81, "La": 5.44}, "method": "Learned potentials made this structure. NEP89 quenched the two films, and PET-MAD relaxed them, and then, with every mass set to 25 u, melted the middle of the stack at 5000 K, held it at 3200 K for 4.5 ps, cooled it to 1400 K in 9 ps and then to 100 K, and relaxed it. r²SCAN in our DFT code at 500 eV (PAW, Γ point, dipole correction) then relaxed it for up to 12 steps, towards 0.12 eV/Å. Atoms tagged 0 stayed where the potentials put them, and those tagged 2 moved as one body. The undoped stacks' and crystalline oxides' values were calculated beforehand in our DFT code, with the same PAW files. A threshold shift is the vacuum step of a blank, which is the same stack with a layer of HfO₂, less this stack's. The learned potential is poor for open 4f shells, so it melted Y in place of Dy, and only the DFT relaxation tells the two apart. There Dy is trivalent, with its 4f electrons held in the core, so their levels are left out of the gap.", "check_against_measurements": "This method missed its check: for six elements, differences between mean shifts were 0.32 V off, where 0.25 was allowed and predicting no change gives 0.44. That supports a large change's direction, and not its size. The other quantities are unchecked. Measured with Dy alone, in other stacks: about −0.25 V from a 1 nm cap, of which an unknown share reached the interface (Van Elshocht et al., Journal of Vacuum Science and Technology B 27, 209, 2009).", "limits": "There is no silicon channel, gate metal or fixed charge, and the layer was put at the interface by hand. The potentials have no explicit long-range electrostatics. PET-MAD's energies favour large dipoles more than r²SCAN's do, so it probably exaggerates differences between layers. The slab's free faces can set its gap. The melt's height is fixed by an assumed volume for each oxide, which the added thickness mostly repeats.", "note": "This is one small glass. Its step scatters from glass to glass by 0.6 to 1.2 V, depending on the layer, so only the mean of many is a prediction. A state's shares are as our DFT code divides it among the atoms, and another division would give other shares.", "caution": "Some of these results are doubtful; see the notes after them.", "zero_of_the_shifts": "The blank only adds HfO₂ to HfO₂, which should shift nothing, yet its vacuum step lies 0.26 ± 0.05 V from that of the stack with no layer, for an unknown cause. So the zero of these shifts is unsure by about that much, and those from the blank were mostly more negative than the measured ones.", "threshold_shift_of_all_cells_V": {"mean": -0.62, "standard_error": 0.06, "cells": 127, "mean_from_the_stack_with_no_layer": -0.359}, "r2SCAN": {"vacuum_step_hafnia_less_silica_eV": -0.526, "slab_gap_eV": 4.355, "highest_filled_state_shares": {"O": 0.95, "Si": 0.0, "Hf": 0.05, "Dy": 0.0, "La": 0.0}, "lowest_empty_state_shares": {"O": 0.17, "Si": 0.01, "Hf": 0.03, "Dy": 0.01, "La": 0.78}, "threshold_shift_V": -0.891, "largest_force_left_eV_per_angstrom": 0.233, "dopants": {"Dy": {"effective_coordination_number": 6.34, "oxygen_bond_angstrom": 2.322, "share_of_its_oxygens_on_Si": 0.25, "share_of_its_oxygens_on_Hf": 0.67}, "La": {"effective_coordination_number": 5.6, "oxygen_bond_angstrom": 2.446, "share_of_its_oxygens_on_Si": 0.6, "share_of_its_oxygens_on_Hf": 0.5}}, "Si_O_Si_bridges": 40, "oxygens_on_one_Si": 16, "O_O_bonds": 0}, "structure_from_the_learned_potentials": {"cell_angstrom": [10.5, 10.5, 30.0], "elements": "O O O O O O Si O O O O O Si Si O O Si O O Si O O Si Si O O O Si O Si Si O O O O O Si O O O Si O O Si Si Si O Si Si Si Si Si O O Si Si O O O O O Si O O Si O O O O O O O Hf O Hf Hf O Hf Hf Hf O Hf O O O O O O O Hf Hf O Hf Hf O O O O Hf O O O Hf O O O O Hf O O O O O Hf O O O Hf Hf Hf O Hf O O O Hf Hf O O O O O O O O O O Hf Hf O O O Hf O O Dy O O O La O La O Dy O La O O O O La La O La", "tags": "11011101000011110100001111110101011001101010001011111001111110011000000121112121222212212121211121221121211211122111211112222122112212222121112211111111111111111111", "positions_angstrom": [[10.392, 6.265, 11.985], [3.526, 10.187, 10.923], [5.738, 10.232, 6.525], [2.972, 1.496, 14.839], [8.984, 4.35, 10.727], [4.55, 2.116, 10.403], [6.43, 6.566, 7.754], [8.85, 6.379, 17.349], [1.25, 0.537, 7.639], [0.655, 1.933, 5.518], [3.642, 8.702, 6.964], [6.142, 5.999, 9.275], [8.846, 5.395, 16.102], [4.848, 6.352, 10.161], [10.041, 1.362, 9.339], [8.09, 2.093, 14.599], [0.728, 7.141, 8.155], [2.148, 1.681, 9.798], [9.621, 7.134, 5.608], [8.644, 1.46, 8.493], [10.139, 5.967, 7.912], [3.02, 0.403, 5.846], [10.19, 4.625, 11.814], [0.125, 10.047, 13.135], [5.53, 6.517, 17.3], [8.002, 2.116, 11.844], [0.008, 9.591, 14.66], [1.125, 5.212, 15.436], [0.461, 9.756, 5.413], [7.103, 9.571, 16.979], [0.999, 1.764, 8.675], [1.131, 4.003, 11.588], [2.16, 6.698, 7.502], [0.76, 7.453, 9.774], [4.076, 4.893, 10.358], [4.944, 6.432, 7.039], [1.363, 0.512, 6.022], [7.686, 2.508, 9.284], [5.591, 9.987, 16.643], [7.773, 0.113, 8.267], [3.607, 0.914, 9.853], [8.379, 9.39, 6.096], [6.348, 3.912, 11.086], [7.14, 9.61, 7.153], [4.124, 10.233, 6.903], [3.674, 7.267, 7.674], [4.142, 3.614, 12.58], [10.28, 2.947, 6.503], [0.586, 7.618, 11.382], [6.371, 6.926, 15.958], [2.889, 9.412, 12.229], [7.771, 3.258, 10.702], [10.478, 4.485, 18.963], [0.056, 8.493, 7.559], [9.87, 8.713, 6.106], [4.762, 3.584, 11.084], [10.047, 1.129, 13.123], [2.14, 7.947, 11.912], [5.143, 6.974, 11.585], [2.209, 6.09, 14.638], [1.456, 0.532, 17.003], [9.252, 5.818, 6.556], [8.962, 2.128, 7.041], [1.128, 3.622, 15.153], [8.834, 2.294, 13.208], [9.746, 4.379, 5.912], [3.961, 7.389, 9.27], [6.796, 8.162, 7.817], [7.65, 5.815, 6.961], [4.055, 0.388, 8.396], [0.745, 3.134, 7.818], [10.224, 8.902, 12.006], [5.181, 6.667, 23.057], [4.938, 1.948, 16.997], [8.689, 0.398, 19.239], [3.548, 6.504, 16.557], [5.18, 2.783, 24.53], [6.885, 8.362, 20.515], [3.43, 4.079, 24.16], [1.632, 0.39, 19.114], [1.681, 2.783, 24.533], [6.932, 9.33, 24.158], [10.431, 0.3, 22.772], [6.93, 2.829, 22.576], [5.192, 9.421, 20.478], [5.183, 8.035, 24.528], [5.18, 10.475, 24.582], [6.828, 4.36, 18.687], [3.428, 2.828, 22.575], [1.68, 5.607, 19.281], [3.43, 9.329, 24.158], [10.265, 1.735, 18.783], [6.928, 4.079, 24.16], [10.418, 3.037, 20.446], [2.525, 8.232, 16.29], [1.71, 4.176, 20.728], [3.43, 0.301, 22.768], [7.108, 1.666, 18.848], [8.678, 6.665, 23.058], [10.434, 8.08, 22.572], [0.154, 7.053, 18.933], [8.707, 1.637, 20.904], [10.431, 9.327, 24.159], [1.536, 1.642, 20.874], [3.432, 5.552, 22.771], [8.901, 3.84, 16.465], [5.166, 1.721, 20.828], [1.68, 6.665, 23.056], [3.152, 1.812, 18.95], [10.151, 5.901, 15.237], [4.257, 4.63, 15.88], [8.681, 8.034, 24.529], [8.68, 10.476, 24.587], [6.906, 3.01, 20.395], [3.484, 4.453, 18.853], [8.647, 9.45, 20.681], [10.431, 2.827, 22.578], [10.463, 8.329, 20.489], [8.755, 5.688, 19.282], [3.461, 3.078, 20.497], [10.374, 9.641, 18.796], [5.182, 1.416, 23.057], [3.432, 8.078, 22.573], [1.68, 5.225, 24.583], [5.18, 5.225, 24.585], [5.255, 5.681, 19.299], [1.68, 1.415, 23.06], [8.682, 2.784, 24.533], [6.996, 6.808, 19.327], [5.226, 4.219, 20.71], [8.677, 5.225, 24.586], [6.929, 5.551, 22.77], [1.761, 6.906, 20.894], [6.934, 8.08, 22.572], [1.68, 8.034, 24.527], [6.933, 0.303, 22.77], [1.681, 10.474, 24.585], [3.418, 8.365, 20.348], [10.429, 4.079, 24.162], [3.26, 9.699, 18.74], [5.043, 6.934, 20.904], [8.897, 6.891, 20.928], [8.682, 1.416, 23.061], [10.428, 5.551, 22.772], [8.439, 0.036, 16.884], [3.584, 10.062, 15.577], [7.119, 9.451, 18.633], [8.614, 4.144, 20.631], [1.693, 5.497, 16.994], [6.465, 3.319, 16.383], [7.371, 8.204, 16.124], [2.928, 2.901, 16.795], [5.056, 7.169, 15.03], [5.076, 0.524, 18.828], [3.404, 6.928, 18.737], [10.021, 1.677, 16.166], [9.579, 3.774, 13.138], [1.669, 9.45, 20.659], [1.648, 10.452, 12.619], [7.338, 5.69, 15.404], [4.019, 6.023, 13.215], [2.084, 2.45, 13.032], [3.796, 9.255, 13.513], [0.239, 8.404, 16.727]]}, "structure_after_r2SCAN": {"cell_angstrom": [10.5, 10.5, 30.0], "elements": "O O O O O O Si O O O O O Si Si O O Si O O Si O O Si Si O O O Si O Si Si O O O O O Si O O O Si O O Si Si Si O Si Si Si Si Si O O Si Si O O O O O Si O O Si O O O O O O O Hf O Hf Hf O Hf Hf Hf O Hf O O O O O O O Hf Hf O Hf Hf O O O O Hf O O O Hf O O O O Hf O O O O O Hf O O O Hf Hf Hf O Hf O O O Hf Hf O O O O O O O O O O Hf Hf O O O Hf O O Dy O O O La O La O Dy O La O O O O La La O La", "tags": "11011101000011110100001111110101011001101010001011111001111110011000000121112121222212212121211121221121211211122111211112222122112212222121112211111111111111111111", "positions_angstrom": [[10.485, 6.147, 11.998], [3.571, 10.161, 10.931], [5.738, 10.232, 6.525], [3.096, 1.129, 14.775], [9.0, 4.289, 10.772], [4.521, 2.113, 10.466], [6.43, 6.566, 7.754], [8.939, 5.861, 17.477], [1.25, 0.537, 7.639], [0.655, 1.933, 5.518], [3.642, 8.702, 6.964], [6.142, 5.999, 9.275], [8.95, 4.862, 16.231], [4.843, 6.327, 10.143], [10.042, 1.352, 9.329], [8.145, 1.845, 14.591], [0.728, 7.141, 8.155], [2.15, 1.644, 9.786], [9.621, 7.134, 5.608], [8.644, 1.46, 8.493], [10.139, 5.967, 7.912], [3.02, 0.403, 5.846], [10.22, 4.497, 11.853], [0.162, 9.948, 13.112], [5.68, 6.092, 17.324], [8.004, 2.059, 11.865], [0.07, 9.465, 14.633], [1.182, 4.554, 15.525], [0.461, 9.756, 5.413], [7.152, 8.979, 16.935], [0.999, 1.764, 8.675], [1.125, 3.815, 11.602], [2.16, 6.698, 7.502], [0.732, 7.416, 9.764], [4.074, 4.872, 10.298], [4.944, 6.432, 7.039], [1.363, 0.512, 6.022], [7.688, 2.492, 9.298], [5.619, 9.303, 16.61], [7.773, 0.113, 8.267], [3.615, 0.908, 9.865], [8.379, 9.39, 6.096], [6.358, 3.89, 11.081], [7.14, 9.61, 7.153], [4.124, 10.233, 6.903], [3.674, 7.267, 7.674], [4.149, 3.713, 12.588], [10.28, 2.947, 6.503], [0.568, 7.53, 11.366], [6.501, 6.361, 15.942], [2.908, 9.343, 12.19], [7.776, 3.213, 10.735], [10.505, 3.995, 19.035], [0.056, 8.493, 7.559], [9.87, 8.713, 6.106], [4.764, 3.61, 11.108], [10.076, 1.004, 13.087], [2.138, 7.886, 11.839], [5.154, 6.958, 11.553], [2.361, 5.088, 14.568], [1.629, -0.161, 16.95], [9.252, 5.818, 6.556], [8.962, 2.128, 7.041], [1.021, 2.955, 15.318], [8.879, 2.171, 13.214], [9.746, 4.379, 5.912], [3.961, 7.389, 9.27], [6.796, 8.162, 7.817], [7.65, 5.815, 6.961], [4.055, 0.388, 8.396], [0.745, 3.134, 7.818], [10.231, 8.809, 11.992], [5.244, 5.992, 23.023], [4.952, 1.198, 16.915], [8.749, -0.204, 19.196], [3.724, 5.889, 16.555], [5.244, 2.108, 24.496], [6.942, 7.784, 20.499], [3.494, 3.404, 24.126], [1.706, -0.24, 19.114], [1.744, 2.108, 24.499], [6.995, 8.655, 24.124], [10.494, -0.375, 22.738], [6.994, 2.154, 22.542], [5.234, 8.787, 20.458], [5.247, 7.36, 24.494], [5.244, 9.8, 24.548], [6.901, 3.766, 18.706], [3.492, 2.153, 22.542], [1.759, 5.003, 19.261], [3.494, 8.654, 24.124], [10.36, 1.163, 18.741], [6.992, 3.404, 24.126], [10.489, 2.429, 20.432], [2.673, 7.569, 15.993], [1.756, 3.525, 20.726], [3.494, -0.374, 22.735], [7.14, 1.071, 18.809], [8.742, 5.99, 23.024], [10.498, 7.404, 22.538], [0.618, 6.668, 18.732], [8.769, 0.957, 20.872], [10.494, 8.652, 24.125], [1.604, 0.996, 20.85], [3.495, 4.877, 22.737], [8.993, 3.32, 16.652], [5.229, 1.057, 20.808], [1.744, 5.99, 23.022], [3.233, 1.174, 18.941], [10.28, 5.384, 15.382], [4.526, 3.994, 16.258], [8.745, 7.359, 24.495], [8.744, 9.801, 24.553], [6.933, 2.341, 20.403], [3.519, 3.825, 18.922], [8.716, 8.8, 20.62], [10.495, 2.152, 22.544], [10.551, 7.68, 20.405], [8.65, 4.933, 19.282], [3.506, 2.443, 20.495], [10.425, 9.09, 18.761], [5.245, 0.741, 23.024], [3.495, 7.403, 22.54], [1.744, 4.55, 24.55], [5.244, 4.55, 24.551], [5.285, 5.061, 19.288], [1.744, 0.74, 23.026], [8.746, 2.109, 24.499], [7.018, 6.176, 19.427], [5.292, 3.578, 20.696], [8.74, 4.55, 24.552], [6.993, 4.876, 22.737], [1.832, 6.257, 20.884], [6.998, 7.405, 22.539], [1.744, 7.358, 24.493], [6.997, -0.372, 22.736], [1.745, 9.799, 24.552], [3.47, 7.72, 20.325], [10.493, 3.404, 24.128], [3.306, 9.042, 18.706], [5.033, 6.28, 20.888], [9.082, 6.192, 20.82], [8.746, 0.741, 23.027], [10.492, 4.876, 22.738], [8.423, -0.476, 16.84], [3.612, 9.687, 15.627], [7.173, 8.845, 18.591], [8.649, 3.44, 20.668], [1.856, 4.852, 17.008], [6.56, 2.653, 16.414], [7.502, 7.65, 16.045], [3.024, 2.343, 16.856], [5.19, 6.504, 14.987], [5.13, -0.127, 18.793], [3.531, 6.296, 18.676], [10.098, 1.077, 16.102], [9.591, 3.667, 13.181], [1.73, 8.827, 20.65], [1.689, 10.358, 12.611], [7.48, 5.114, 15.474], [3.796, 6.305, 13.13], [2.242, 2.409, 13.122], [3.793, 8.944, 13.455], [0.45, 7.898, 16.706]]}, "notes_on_the_results": {"known_limit": "Where our DFT code holds a lanthanide's 4f shell in the core, it uses pslibrary's PAW files with an added f projector. That projector was set by agreement with VASP, so a repeat in VASP isn't wholly independent. "}, "run_times": ["melt and quench of 2 cells with the learned potential PET-MAD, 64 runs (164 atoms): 2,838 to 6,521 s each on 4 vCPUs (AMD EPYC, Intel Xeon).", "r²SCAN relaxation in our DFT code, 127 runs (164 atoms): 148 to 838 s each on 16 vCPUs (AMD EPYC, Intel Xeon).", "HSE06 single point in our DFT code, 4 runs (164 atoms): 502 to 893 s each on 16 vCPUs (AMD EPYC, Intel Xeon)."]}